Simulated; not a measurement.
{"formula": "Sn2Ge2O7", "space_group": "P-1", "property": "elastic stiffness", "method": {"name": "r²SCAN, from the stresses under strains of about 1% with the atoms relaxed, at 0 K", "program": "dft", "known_error": "In our tests of r²SCAN on semiconductors and insulators without moments, the bulk modulus was typically 6% from the measured one (167 crystals), and the shear modulus 4%, mostly too high (57)."}, "notes": ["The constants are the independent ones, in Voigt's notation, with x along a and y in the plane of a and b.", "The first three moduli are a polycrystal's, as Hill's means of Reuss's and Voigt's bounds, and they give the sound speeds and the Debye temperature. The hydrostatic bulk modulus is a single crystal's, in the limit of zero pressure. The minimum conductivity is Cahill's estimate of what vibrations alone would carry in the same solid fully disordered, at high temperature, and isn't the crystal's.", "An elastically stable crystal can still have unstable vibrations.", "The values leave out spin–orbit coupling.", "The remaining notes are on the crystal's structure and ground state.", "The gap in r²SCAN is typically 20 to 30% too narrow, by our tests."], "structure": {"cell": {"a": 6.834, "b": 6.854, "c": 13.157, "alpha": 80.64, "beta": 83.79, "gamma": 81.94}, "sites": [["Sn", "2i", 0.0761, 0.1871, 0.1388], ["Sn", "2i", 0.1417, 0.4125, 0.347], ["Sn", "2i", 0.3407, 0.259, 0.642], ["Sn", "2i", 0.4325, 0.7446, 0.1304], ["Ge", "2i", 0.064, 0.2904, 0.8728], ["Ge", "2i", 0.1432, 0.8919, 0.3693], ["Ge", "2i", 0.3527, 0.7721, 0.5761], ["Ge", "2i", 0.4402, 0.7947, 0.8014], ["O", "2i", 0.0534, 0.4753, 0.1817], ["O", "2i", 0.0439, 0.2541, 0.6334], ["O", "2i", 0.0781, 0.1284, 0.2992], ["O", "2i", 0.0977, 0.8812, 0.138], ["O", "2i", 0.1455, 0.2893, 0.9917], ["O", "2i", 0.1877, 0.9234, 0.4944], ["O", "2i", 0.2182, 0.7833, 0.8763], ["O", "2i", 0.2498, 0.5583, 0.6293], ["O", "2i", 0.2898, 0.23, 0.7979], ["O", "2i", 0.3661, 0.7669, 0.3153], ["O", "2i", 0.3899, 0.0903, 0.1443], ["O", "2i", 0.3807, 0.9309, 0.67], ["O", "2i", 0.4177, 0.2679, 0.4918], ["O", "2i", 0.4351, 0.4212, 0.2391]], "relaxed_in": "r²SCAN", "starting_structure": "a calculated one from the Materials Project"}, "values": {"bulk_modulus_GPa": 83.6, "shear_modulus_GPa": 41.1, "young_modulus_GPa": 106, "poisson_ratio": 0.29, "elastically_stable": true, "elastic_constants_GPa": {"C11": 187, "C12": 38.2, "C13": 47.8, "C22": 166, "C23": 46.1, "C33": 146, "C44": 26.4, "C55": 40.5, "C66": 32.2, "C14": -1.0, "C15": 1.8, "C16": -5.6, "C24": -7.3, "C25": 4.7, "C26": 3.6, "C34": -8.1, "C35": 6.9, "C36": -5.6, "C45": -5.2, "C46": -4.0, "C56": -0.6}, "density_g_per_cm3": 5.48, "hydrostatic_bulk_modulus_GPa": 82.4, "bulk_modulus_bounds_GPa": [82.4, 84.8], "shear_modulus_bounds_GPa": [37.8, 44.3], "universal_anisotropy_index": 0.89, "bulk_over_shear_modulus": 2.04, "young_moduli_along_x_y_z_GPa": [167, 147, 123], "linear_compressibilities_along_x_y_z_per_TPa": [3.38, 4.05, 4.7], "longitudinal_sound_speed_km_per_s": 5.03, "transverse_sound_speed_km_per_s": 2.74, "mean_sound_speed_km_per_s": 3.05, "debye_temperature_K": 381, "minimum_lattice_thermal_conductivity_W_per_m_K": 1.0}, "ground_state": {"method": "r²SCAN", "program": "dft", "energy_above_hull_meV_per_atom": 88, "magnetic_order": "none"}, "run_times": {"this_property": ["r²SCAN relaxation in a fixed cell for the elastic constants, 13 runs (44 atoms, 40 k-points): from 35 s (5 steps) to 4.4 min (8 steps) on 16 vCPUs, summing to 22 min."]}}